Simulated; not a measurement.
{"formula": "ScNbAl4", "space_group": "F-43m", "property": "orbital make-up of the electronic states", "method": {"name": "r²SCAN, with Löwdin's projections of the states", "program": "our DFT code", "known_error": "In our tests on 61 crystals, our DFT code and VASP agreed within 0.05 eV on a centre and 1 point on a share nine times in ten, but another choice of orbitals often changes a share by 10 to 60% of itself, and typically moves a centre by 0.1 eV, or by 0.3 for an early metal's d and 0.7 for a metal's p."}, "notes": ["Our DFT code projects the states on free atoms' orbitals, made orthogonal by Löwdin's method, and our own script averages over energy, so counts and shares are approximate.", "A shell's centre is the mean energy of the middle 80% of its filled states, over all its element's atoms, and its marks are the means around their 10% and 90% points. Its count includes its share of the bonds, so a formally empty shell has one too.", "Energies are from the Fermi level, and states are counted down to −17 eV. A shell may have gaps between its marks, so its centre is a mean and needn't be a level. Weight in a distant band can pull a mark far out, and the centre too.", "Densities of states are of both spins, and are converged to about 5%, except beside narrow peaks and in dips. Those at the Fermi level are averaged over about 0.1 eV, so beside a steep edge they take in its tail.", "The rest of the states lies in shells that aren't named, such as most elements' outer s, or in no orbital, as between the atoms. Most metals' empty p shells aren't projected on, so their neighbours' counts and shares take in part of that weight.", "The d shell of Sc is wide enough to take in part of the neighbours' states, so its weight in the filled states and at the Fermi level can be too high."], "caution": "The crystal's structure or ground state is in some doubt; see the notes after the results.", "structure": {"cell": {"a": 7.374}, "sites": [["Sc", "4a", 0, 0, 0], ["Nb", "4c", 0.25, 0.25, 0.25], ["Al", "16e", 0.6247, 0.6247, 0.6247]], "relaxed_in": "r²SCAN", "starting_structure": "a calculated one from the Alexandria database"}, "values": {"filled_shells": {"Sc 3d": {"electrons_per_atom": 1.9, "centre_eV": -1.8, "lower_mark_eV": -4.9, "upper_mark_eV": -0.5}, "Nb 4d": {"electrons_per_atom": 4.5, "centre_eV": -1.59, "lower_mark_eV": -4.4, "upper_mark_eV": -0.3}, "Al 3p": {"electrons_per_atom": 2.3, "centre_eV": -3.89, "lower_mark_eV": -8.2, "upper_mark_eV": -1.2}}, "states_at_the_fermi_level_per_eV_per_atom": 0.065, "mean_states_per_eV_per_atom_in_ranges_from_the_fermi_level": {"−1.5 to 0 eV": 0.6, "−0.3 to 0 eV": 0.36, "0 to 0.3 eV": 0.11, "0 to 1.5 eV": 0.55}, "shares_at_the_fermi_level_percent": {"Nb 4d": 61, "Sc 3d": 19, "Al 3p": 14, "the rest": 6}, "states_at_the_fermi_level_per_eV_per_atom_of_its_element": {"Sc 3d": 0.072, "Nb 4d": 0.24, "Al 3p": 0.014}}, "ground_state": {"method": "r²SCAN", "program": "our DFT code", "energy_above_hull_meV_per_atom": 25, "magnetic_order": "none"}, "notes_on_the_results": {"notes": ["Within 1.5 eV of the Fermi level the density of states, per eV and atom and averaged over about 0.1 eV, is highest (0.99) at +1.00 eV. Within 1.5 eV of the Fermi level it is lowest (0.049) at +0.05 eV.", "The remaining notes are on the crystal's structure and ground state.", "The ground state's bands, in r²SCAN, touch or overlap only slightly, and that functional can close a real gap."]}, "run_times": {"this_property": ["Our DFT code, r²SCAN single point with density of states (6 atoms, 8×8×8 k-mesh, 16×16×16 k-mesh for the density of states): 17 s on 4 vCPUs (AMD EPYC)."]}}